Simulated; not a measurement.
{"formula": "VF4", "space_group": "Pmna", "property": "one free layer's structure and bands, and the energy to peel it off the crystal", "method": {"name": "r²SCAN+U+rVV10 (U = 1 eV on V), with HSE06 for the gap that is marked so", "program": "dft", "known_error": "Layers with moments or a Hubbard U are all but untested against measurement, and in our tests of r²SCAN+rVV10 on others its exfoliation energies lay within the wide scatter of measurements for three crystals and 35% under the one measurement for a fourth, the gaps of 11 monolayers were on average a fifth narrower than tunnelling spectra give on a substrate (which itself narrows them), and the ionisation energies of three dichalcogenides were within 0.15 eV of the usual values on a substrate, so that with the narrow gaps their affinities came out 0.4 to 0.6 eV too large, while wide-gap BN's ionisation energy was 1.5 eV too small. Those tests were all without HSE06."}, "notes": ["X lies along the layer's a, and Y along its b.", "The layer's gap and levels depend on the Hubbard U, and on the program: in our tests on three such layers, two programs' gaps differed by 0.03 to 0.5 eV.", "The layer's values leave out spin–orbit coupling.", "The free layer keeps the order of spins that it has within the crystal, and no other was tried.", "The shortest contact between the crystal's layers is F–F.", "The layer was relaxed with about 14 Å of vacuum between its images, keeping its symmetry, and wasn't tested for distortions or unstable vibrations. Its cell is converged to about 0.3% by its stress, with any steps made between relaxations in fixed cells.", "The space group and the ground state are the bulk crystal's, as are the sizes of the errors in the later notes, though their warnings about the method hold for the layer too.", "The remaining notes are on the crystal's structure and ground state.", "In our tests on five chlorides and bromides, the gap in r²SCAN with a U was up to 1.5 eV too narrow. We have tested no fluoride, whose gap may be several eV too narrow.", "r²SCAN+U+rVV10 can choose the wrong magnetic order, or give one to a crystal that really has none.", "A U can give moments to a compound with one d electron that really has none, as it does the metal SrVO₃, and VO₂, whose ions really pair."], "caution": "Some of these results are doubtful; see the notes after them.", "structure": {"free_layer": {"layer_group_in_its_standard_setting": "pman", "cell": {"a": 4.686, "b": 5.501, "gamma": 90.0}, "columns": ["element", "x", "y", "height_Å", "moment_within_its_sphere_μB"], "atoms": [["V", 0.0, 0.0, 0.0, 0.75], ["V", 0.5, 0.5, 0.0, -0.75], ["F", 0.6848, 0.5, -1.493, 0.05], ["F", 0.8152, 0.0, -1.493, -0.05], ["F", 0.25, 0.25, -0.676, 0.0], ["F", 0.25, 0.75, -0.676, 0.0], ["F", 0.75, 0.25, 0.676, 0.0], ["F", 0.75, 0.75, 0.676, 0.0], ["F", 0.1848, 0.0, 1.493, -0.05], ["F", 0.3152, 0.5, 1.493, 0.05]], "relaxed_in": "r²SCAN+U+rVV10 (U = 1 eV on V)"}, "bulk_crystal": {"cell": {"a": 5.511, "b": 4.808, "c": 4.572}, "sites": [["V", "2a", 0, 0, 0], ["F", "4g", 0.25, 0.1498, 0.25], ["F", "4h", 0, 0.3004, 0.7922]], "relaxed_in": "r²SCAN+U+rVV10 (U = 1 eV on V)", "starting_structure": "a calculated one from the Materials Project"}}, "values": {"exfoliation_energy_meV_per_Å2": 12.8, "exfoliation_energy_meV_per_atom": 32, "exfoliation_energy_from_a_better_stacking_meV_per_Å2": 14.3, "layer_band_gap_eV": 2.13, "layer_gap_is_direct": null, "layer_least_direct_gap_eV": 2.15, "layer_least_direct_gap_at": "S", "layer_band_gap_hse06_eV": 4.04, "layer_ionisation_energy_eV": 8.91, "layer_electron_affinity_eV": 6.78, "layer_magnetic_order": "antiferromagnetic", "layer_thickness_between_outermost_nuclei_Å": 2.99, "layer_strain_when_freed_percent": {"least": -0.2, "greatest": 2.5}, "layer_spacing_in_the_crystal_Å": 4.81, "shortest_contact_between_layers_Å": 2.7}, "ground_state": {"method": "r²SCAN+U+rVV10", "program": "dft", "energy_above_hull_meV_per_atom": 11, "magnetic_order": "antiferromagnetic"}, "notes_on_the_results": {"notes": ["By an estimate from runs of rigid layers, the crystal would gain 1.5 meV/Å² by sliding its layers to another stacking.", "The layer's gap comes out indirect, with its valence top at Y and its conduction bottom at S, but by under 0.1 eV, too little for the method to settle.", "In HSE06, by the DFT code, at the same positions and without spin–orbit coupling, the layer's gap is 4.04 eV. The crystal's gap in HSE06 is 3.98 eV.", "Its electrons with a Hubbard U keep the orbitals that they fill in the crystal.", "The remaining notes are on the crystal's structure and ground state.", "The crystal lies 11 meV per atom above another structure of this formula, a measured one (COD 1539645) in space group P2_1/c."]}, "run_times": {"this_property": ["r²SCAN+U+rVV10 single point, 7 runs (10 atoms, spin-polarised): from 14 s (120 k-points) to 26 s (20 k-points, cell with vacuum) on 4 vCPUs (AMD EPYC), summing to 2.1 min.", "r²SCAN+U+rVV10 single point, 3 runs (10 atoms, 120 k-points, spin-polarised): 7 to 8 s each on 16 vCPUs (AMD EPYC), summing to 23 s.", "r²SCAN+U+rVV10 relaxation in a fixed cell, 5 runs (10 atoms, 20 k-points, spin-polarised, cell with vacuum): from 13 s to 18 s (both of those: 4 steps) on 16 vCPUs (AMD EPYC), summing to 77 s.", "r²SCAN+U+rVV10 single point with band energies, 2 runs (10 atoms, 20 k-points, spin-polarised, cell with vacuum): 19 s (bands at 51 k-points) and 22 s (bands at 63 k-points) on 16 vCPUs (AMD EPYC).", "HSE06 single point with band energies, 2 runs (10 atoms, spin-polarised): 21 s (64 k-points, bands at 3 k-points) and 30 s (18 k-points, bands at 5 k-points) on 16 vCPUs (AMD EPYC).", "Together these used 60 vCPU-minutes."]}}